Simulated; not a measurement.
{"material": "amorphous Si₆₃Y₃₇ oxynitride with 32% N", "family": "silicate glasses and oxynitrides", "design": {"base": "Si", "second": "Y", "second_percent": 37, "third": null, "third_percent": 0, "fourth": null, "fourth_percent": 0, "nitrogen": 32}, "nominal_atomic_percent": {"N": 19.52, "O": 41.49, "Si": 24.56, "Y": 14.43}, "method": "One cell of this glass, which learned potentials quenched from the melt and DFT then relaxed. One cell's values scatter about the glass's. Springs kept the hot anions from pairing. So fast a quench leaves more disorder than a real glass has, and the composition may really crystallise or unmix. VASP then calculated the cells in r²SCAN+rVV10 at one k-point, without spin. A cell counts as relaxed if no force is over 0.15 eV/Å. A learned potential proposes how the ions follow a strain or a field, and directions in which it slides are pinned. That can leave one cell's modulus a fifth too high. The moduli are Voigt's averages, an upper bound. Neighbours are counted within 1.32 times the cation's usual distance to its three nearest anions, and their means are over the cations. The mean bond length averages each kind of bond's median. The formation energy is from the elements' crystals and molecules, whose runs had their own cutoff and k-meshes, with no correction. The electrons' responses are plain r²SCAN's. The spectrum is of independent electrons on a finer mesh, with the empty bands raised by HSE06's shift. Tauc's line is fitted where α is 30,000 to 200,000 per cm, and no gap is given where it ends well below the cells' lowest transitions. The index is at 633 nm, from ε∞ in a finite field, with that spectrum's dispersion.", "check_against_measurements": {"summary": "Against measurements on dense films and bulk glasses of oxides and oxynitrides, this method's mean error, and its root-mean-square error in a change, were: density 1% low and 5% (45 cases); Young's modulus 18% low and 21% (29 cases); index 1% high and 3% (34 cases); dielectric constant κ 3% low and 37% (76 cases); Tauc gap 13% low and 23% (31 cases, and 1 with no value). Over amorphous materials of all sorts, they were 1% high and 2% for 50 bond lengths, and 1% high and 13% for 53 coordination numbers. No formation energy or thermal conductivity was compared.", "properties": {"density": {"bar": "met", "least_change_taken_as_resolved": "12%"}, "Young's modulus": {"bar": "missed, with an error in a change of 21% (23% among films), against a bar of 11% and 64% for predicting no change", "least_change_taken_as_resolved": "26%"}, "refractive index": {"bar": "missed, with an error in a change of 4.1% among films, against a bar of 3.5% and 19% for predicting no change", "least_change_taken_as_resolved": "7%"}, "dielectric constant κ": {"bar": "missed, with an error in a change of 37% (45% among films), against a bar of 15% and 90% for predicting no change", "least_change_taken_as_resolved": "45%"}, "Tauc gap": {"bar": "missed, with an error in a change of 23%, against a bar of 9% and 39% for predicting no change", "least_change_taken_as_resolved": "26%"}, "mean bond length": {"bar": "missed, with an error in a change of 2.7% among films, against a bar of 2% and 22% for predicting no change", "least_change_taken_as_resolved": "4%"}, "mean coordination number": {"bar": "missed, with an error in a change of 13% (15% among films), against a bar of 10% and 69% for predicting no change", "least_change_taken_as_resolved": "17%"}}}, "atoms_in_the_cell": {"N": 19, "O": 42, "Si": 24, "Y": 15}, "density_g_per_cm3": 3.699, "youngs_modulus_gpa": 102.463, "mean_coordination": 4.846, "mean_bond_length_angstrom": 1.997, "formation_energy_ev_per_atom": -2.671, "static_dielectric_constant": 9.882, "refractive_index": 1.855, "tauc_gap_ev": 4.848, "bulk_modulus_gpa": 85.772, "shear_modulus_gpa": 39.382, "electronic_dielectric_constant": 3.355, "hse06_gap_between_levels_at_gamma_ev": 4.755, "failures": [], "structure_from_the_learned_potential": {"cubic_cell_side_angstrom": 11.007, "positions_angstrom": {"N": [[2.667, 9.666, 0.345], [2.418, 2.3, 5.664], [10.754, 10.839, 9.961], [2.599, 7.979, 6.427], [7.539, 6.083, 3.339], [1.121, 7.989, 1.957], [4.003, 2.836, 8.624], [7.439, 1.005, 6.266], [7.24, 2.833, 4.038], [0.746, 6.089, 7.796], [5.952, 4.245, 1.995], [10.099, 5.982, 2.432], [8.154, 8.232, 1.621], [2.791, 3.772, 0.101], [0.3, 9.515, 5.555], [2.078, 5.53, 2.921], [2.211, 1.162, 9.901], [6.685, 2.679, 9.828], [1.294, 9.797, 8.293]], "O": [[5.041, 1.873, 5.286], [9.71, 7.453, 6.379], [9.906, 2.167, 5.992], [7.979, 5.51, 0.634], [7.231, 9.089, 6.242], [0.593, 7.995, 10.293], [5.242, 10.499, 6.664], [5.694, 5.066, 9.101], [4.195, 0.798, 0.543], [9.172, 1.038, 8.354], [1.388, 3.622, 8.926], [4.312, 6.423, 4.434], [9.575, 0.592, 3.101], [2.523, 10.573, 6.004], [9.51, 9.111, 8.852], [8.318, 3.387, 7.562], [1.16, 0.321, 3.133], [6.541, 0.124, 3.824], [5.785, 6.864, 1.23], [0.863, 1.366, 7.609], [0.125, 2.58, 3.723], [5.411, 4.64, 6.592], [9.007, 6.023, 8.274], [6.076, 9.679, 1.021], [3.97, 9.332, 3.759], [8.28, 10.889, 10.79], [10.204, 4.641, 10.889], [3.635, 1.631, 3.121], [2.238, 5.321, 5.756], [8.732, 3.558, 2.008], [10.217, 4.894, 6.003], [3.411, 5.891, 8.006], [3.889, 3.998, 4.111], [2.645, 6.79, 0.085], [6.848, 1.522, 1.562], [5.681, 7.14, 7.314], [0.529, 7.202, 4.364], [7.318, 10.381, 8.494], [0.211, 1.847, 1.194], [9.278, 8.317, 3.947], [4.389, 10.767, 9.209], [6.908, 7.951, 10.102]], "Si": [[1.858, 8.218, 0.461], [6.754, 8.197, 0.656], [3.339, 10.882, 10.439], [3.018, 5.421, 4.311], [6.853, 10.513, 6.903], [2.657, 2.881, 9.653], [2.216, 6.462, 7.007], [6.616, 1.429, 4.808], [10.913, 1.333, 2.652], [5.02, 5.724, 7.694], [8.68, 1.912, 7.07], [9.407, 4.908, 1.256], [10.409, 8.179, 5.105], [8.732, 7.228, 2.836], [5.414, 3.428, 9.185], [0.951, 0.458, 8.935], [0.734, 6.588, 2.808], [7.085, 2.948, 2.288], [10.18, 6.073, 7.13], [1.654, 9.357, 6.674], [6.801, 5.693, 1.826], [9.08, 10.754, 9.383], [0.087, 9.246, 9.381], [3.62, 2.407, 4.546]], "Y": [[4.81, 10.805, 2.482], [9.424, 3.712, 4.317], [3.783, 5.347, 1.277], [0.968, 3.593, 6.815], [4.77, 8.53, 5.653], [7.684, 7.941, 8.124], [5.973, 4.839, 4.563], [8.122, 10.53, 2.028], [1.835, 9.29, 3.617], [3.744, 0.973, 7.217], [2.327, 1.925, 1.326], [6.223, 0.548, 10.364], [8.23, 4.306, 9.467], [0.623, 0.845, 5.366], [1.125, 5.506, 10.027]]}}, "structure_relaxed_by_dft": {"cubic_cell_side_angstrom": 10.976, "positions_angstrom": {"N": [[2.653, 9.656, 0.381], [2.408, 2.295, 5.638], [10.701, 10.81, 9.927], [2.599, 7.96, 6.392], [7.536, 6.056, 3.327], [1.106, 7.967, 1.971], [3.997, 2.824, 8.593], [7.422, 1.001, 6.249], [7.218, 2.816, 4.019], [0.732, 6.115, 7.77], [5.942, 4.224, 1.977], [10.076, 5.953, 2.423], [8.134, 8.202, 1.594], [2.806, 3.78, 0.088], [0.285, 9.492, 5.554], [2.074, 5.503, 2.915], [2.193, 1.166, 9.883], [6.674, 2.68, 9.816], [1.295, 9.767, 8.278]], "O": [[5.028, 1.863, 5.278], [9.64, 7.428, 6.349], [9.883, 2.164, 5.964], [7.975, 5.481, 0.62], [7.232, 9.056, 6.224], [0.58, 7.977, 10.289], [5.238, 10.47, 6.663], [5.654, 5.067, 9.108], [4.178, 0.817, 0.547], [9.144, 1.069, 8.337], [1.382, 3.619, 8.885], [4.32, 6.409, 4.42], [9.531, 0.617, 3.131], [2.52, 10.539, 5.972], [9.475, 9.068, 8.827], [8.27, 3.406, 7.498], [1.147, 0.325, 3.103], [6.516, 0.101, 3.824], [5.778, 6.84, 1.225], [0.871, 1.36, 7.578], [0.144, 2.602, 3.689], [5.374, 4.613, 6.598], [8.984, 5.989, 8.267], [6.054, 9.644, 1.014], [3.965, 9.297, 3.739], [8.249, 10.856, 10.771], [10.219, 4.607, 10.858], [3.627, 1.626, 3.108], [2.245, 5.304, 5.741], [8.712, 3.523, 1.986], [10.176, 4.884, 5.984], [3.379, 5.886, 8.014], [3.905, 3.989, 4.089], [2.646, 6.782, 0.104], [6.812, 1.494, 1.566], [5.655, 7.117, 7.29], [0.514, 7.172, 4.367], [7.327, 10.366, 8.478], [0.184, 1.848, 1.169], [9.26, 8.313, 3.907], [4.372, 10.727, 9.198], [6.858, 7.927, 10.051]], "Si": [[1.848, 8.204, 0.48], [6.73, 8.167, 0.638], [3.317, 10.859, 10.422], [3.026, 5.406, 4.295], [6.851, 10.482, 6.884], [2.652, 2.877, 9.616], [2.204, 6.451, 6.983], [6.599, 1.418, 4.792], [10.865, 1.344, 2.637], [4.988, 5.708, 7.699], [8.652, 1.921, 7.039], [9.402, 4.874, 1.247], [10.365, 8.165, 5.09], [8.714, 7.207, 2.809], [5.397, 3.424, 9.178], [0.935, 0.46, 8.912], [0.73, 6.559, 2.812], [7.061, 2.928, 2.275], [10.143, 6.064, 7.112], [1.649, 9.329, 6.66], [6.796, 5.663, 1.816], [9.025, 10.725, 9.344], [0.077, 9.222, 9.363], [3.619, 2.406, 4.531]], "Y": [[4.797, 10.77, 2.462], [9.398, 3.709, 4.295], [3.799, 5.341, 1.277], [0.963, 3.572, 6.781], [4.773, 8.512, 5.63], [7.662, 7.891, 8.095], [5.986, 4.825, 4.582], [8.113, 10.489, 2.029], [1.84, 9.263, 3.616], [3.728, 0.966, 7.195], [2.305, 1.939, 1.337], [6.197, 0.552, 10.35], [8.255, 4.242, 9.451], [0.618, 0.838, 5.338], [1.148, 5.505, 9.992]]}}, "run_times": ["melt and quench on the learned potential PET-MAD-S 1.6 (with VASP's single points, to correct its pressure), 6 runs (100 atoms): 6,343 to 9,828 s each on 4 vCPUs (AMD EPYC).", "r²SCAN+rVV10 relaxation in VASP, 6 runs (100 atoms): 350 to 735 s each on 16 vCPUs (AMD EPYC, Intel Xeon).", "r²SCAN response to a field in VASP, 4 runs (100 atoms): 838 to 1,908 s each on 16 vCPUs (AMD EPYC, Intel Xeon).", "r²SCAN+rVV10 force constants in VASP, 4 runs (100 atoms): 609 to 741 s each on 16 vCPUs (AMD EPYC).", "r²SCAN+rVV10 elastic constants in VASP, 6 runs (100 atoms): 901 to 1,530 s each on 16 vCPUs (AMD EPYC, Intel Xeon).", "HSE06 levels in VASP, 4 runs (100 atoms): 186 to 265 s each on 16 vCPUs (AMD EPYC).", "r²SCAN optical spectrum in VASP, 4 runs (100 atoms): 461 to 823 s each on 16 vCPUs (AMD EPYC, Intel Xeon)."]}